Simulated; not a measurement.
{"title": "On ZnF₂(110) with one added ZnF₂ unit, one Zn atom takes 2 CH₃ in exchange for the surface's halide", "sort": "ligand exchange", "process": "A model of a step in thermal atomic layer etching. Materials and reagents are varied systematically, so this pair needn't be a known or workable etch.", "surface": "ZnF₂(110) with one added ZnF₂ unit. The reacting atom is the added Zn. It starts with 5 F as neighbours, of which no F is terminal.", "notation": "Each energy is that of its equation's right side less the left, so it's negative where energy is released. What isn't in square brackets is a gas.", "series": [{"series": "On fluorides and fluorinated surfaces, a metal atom takes 2 CH₃ in exchange for the surface's halide", "what_changes": "the surface", "here": "ZnF₂(110) with one added ZnF₂ unit"}, {"series": "On surfaces of ZnF₂, a metal atom takes 2 CH₃ in exchange for the surface's halide", "what_changes": "the face or the site", "here": "ZnF₂(110) with one added ZnF₂ unit"}, {"series": "On ZnF₂(110) with one added ZnF₂ unit, one Zn atom takes 2 of an anionic ligand in exchange for the surface's halide", "what_changes": "the ligand", "here": "CH₃"}, {"series": "On ZnF₂(110) with one added ZnF₂ unit, one Zn atom takes one CH₃ after another", "what_changes": "their number", "here": 2}, {"series": "On fluorides and fluorinated surfaces, a metal atom takes as many CH₃ as its valence", "what_changes": "the surface", "here": "ZnF₂(110) with one added ZnF₂ unit"}], "method": {"slab": "The slab was cut from the crystal, at r²SCAN+rVV10's lattice, as a stoichiometric and nonpolar one whose ending the learned potential PET-MAD chose. Both its sides were relaxed in r²SCAN+rVV10 before its lowest atoms were held. One formula unit was then put on top, in the lowest place that the potential found, as a model of a rough surface. For this record DFT relaxed all but the 40 held atoms of the slab's 147 (Zn₄₉F₉₈), in a periodic cell of 13.24 by 14.13 Å at 62° (1.65 nm²) that is 30 Å high.", "dft": "Plane-wave PAW DFT in our DFT code, with a cutoff of 570 eV (around which the plane waves fade out), the Γ point alone, Gaussian smearing of 0.02 eV and a dipole correction. Each gas is one molecule in a box, at the same cutoff. Structures were converged on r²SCAN+rVV10's own forces, to 0.03 eV/Å unless a doubt says otherwise, by our optimiser, in which a learned potential only chooses the next point. Each energy is then a single point with a search for lower electronic states, magnetic ones included. The values in HSE06-D3(BJ), rev-vdW-DF2, RPBE and ωB97M-V are such single points on r²SCAN+rVV10's structures, and not those methods' own minima or saddles. RPBE has no dispersion term, so can put a state that dispersion binds, as it does a large adsorbed molecule, far too high.", "search": "Each changed surface was searched with the potential PET-MAD-S 1.6, learned from r²SCAN without spin, with D3(BJ) added, in 144 to 480 relaxations from random starts, short hot dynamics, ligands placed anew and hops of anions. Only forms in which every ligand is whole and bonded to the reacting atom, and no other metal atom has moved by over 1.6 Å, were counted. Those counts include a deeper search, from new starts and with more moves of anions, for the surface with 2 CH₃ on its Zn atom and 2 F fewer and the surface without its Zn atom and 2 F. The vacancy was also searched without the limit on moves, which gained 0.1 eV at most. Molecules' shapes and spins were searched with the learned potential OrbMol-v2. DFT relaxed the lowest one or few of each, and its own lowest is given. A lower form may exist.", "crystal": "The bulk crystal is ZnF₂ in the space group P4_2/mnm, relaxed in r²SCAN+rVV10, with a 5×5×7 mesh of k-points."}, "known_errors": ["This sort missed our check against the temperatures at which chlorosilanes and TiCl₄ begin to etch fluoride powders, which tests only an order. Over 17 cases, the energy of an atom's whole removal from one flat face in r²SCAN+rVV10 put 28 of 38 like pairs (74%) in the measured order, where the mark was 75% and chance gives 50%. Those cases rest on seven slabs, and no other ligand or sort of surface was tested.", "A search with twice the effort and another seed led DFT to a form of one of the changed surfaces over 0.1 eV lower in 11 of 46 repeated cases (by up to 1.33 eV). Those repeats were made without any deeper search. On halides, slabs with 1.5 to 2.1 times the atoms changed 12 cases' energies by 0.076 eV on average (2.1% of their mean size), and by at most 0.22. VASP, on the same structures and where it found the same total moments, changed 26 cases' energies by 0.035 eV on average (1.3% of their mean size), and by at most 0.18. A finer k-mesh changed 24 cases' energies by 0.007 eV on average (0.2% of their mean size), and by at most 0.08.", "With two or more ligands on the atom, one search alone can miss a far lower form. ", "Molecules and crystals passed our check of the changes between like cases, against measured or tabulated enthalpies, which include the vibrations that these energies lack. r²SCAN+rVV10's mean errors, with their shares of the enthalpies' mean size, were 0.17 eV (5%) for 19 sublimations of halides, 0.10 eV (9%) for 13 gaseous dimers and adducts, 0.31 eV (33%) for 9 gas reactions that each exchange two to four F for Cl (half of it from InF₃ alone) and 0.33 eV (35%) for 4 reactions that form gaseous acetylacetonates. In the first two groups its values mostly lie above the enthalpies. On r²SCAN+rVV10's structures the four shares were 4, 8, 50 and 52% in HSE06-D3(BJ); 11, 10, 39 and 46% in rev-vdW-DF2; 43, 42, 41 and 53% in RPBE; 4, 5, 35 and 24% in ωB97M-V.", "Energies are electronic ones, extrapolated to no smearing, with no zero-point, thermal or entropy terms and no spin–orbit coupling. They hold for this slab and coverage, and the slab's size wasn't varied for this case.", "These are differences between minima. No barrier was calculated, nor any decomposition of the ligands, and each gas is the one written molecule, though some would condense or form larger ones."], "values": [{"quantity": "energy to take up the last ligand from its acid", "definition": "[the surface with 1 CH₃ on its Zn atom and 1 F fewer] + CH₄ → [the surface with 2 CH₃ on its Zn atom and 2 F fewer] + HF", "eV": {"r²SCAN+rVV10": 1.87, "HSE06-D3(BJ)": 1.86, "rev-vdW-DF2": 1.88, "RPBE": 2.38, "ωB97M-V": 1.89}, "agreement": "The 4 methods with dispersion agree on the sign, and span 0.03 eV, or 2% of r²SCAN+rVV10's value. RPBE, without dispersion, has the same sign as r²SCAN+rVV10."}, {"quantity": "energy for the atom to leave with its ligands", "definition": "[the surface with 2 CH₃ on its Zn atom and 2 F fewer] → [the surface without its Zn atom and 2 F] + Zn(CH₃)₂", "eV": {"r²SCAN+rVV10": 1.07, "HSE06-D3(BJ)": 0.82, "rev-vdW-DF2": 0.63, "RPBE": -0.51, "ωB97M-V": 0.9}, "agreement": "The 4 methods with dispersion agree on the sign, and span 0.44 eV, or 41% of r²SCAN+rVV10's value. RPBE, without dispersion, has the opposite sign to r²SCAN+rVV10."}, {"quantity": "energy for the atom to leave as its plain halide", "definition": "[the starting surface] → [the surface without its Zn atom and 2 F] + ZnF₂", "eV": {"r²SCAN+rVV10": 2.56, "HSE06-D3(BJ)": 2.16, "rev-vdW-DF2": 1.79, "RPBE": 0.72, "ωB97M-V": 2.41}, "agreement": "The 4 methods with dispersion agree on the sign, and span 0.77 eV, or 30% of r²SCAN+rVV10's value. RPBE, without dispersion, has the same sign as r²SCAN+rVV10."}, {"quantity": "energy of the whole removal from this site", "definition": "[the starting surface] + 2 CH₄ → [the surface without its Zn atom and 2 F] + Zn(CH₃)₂ + 2 HF", "eV": {"r²SCAN+rVV10": 4.36, "HSE06-D3(BJ)": 3.78, "rev-vdW-DF2": 3.47, "RPBE": 2.42, "ωB97M-V": 4.1}, "agreement": "The 4 methods with dispersion agree on the sign, and span 0.89 eV, or 20% of r²SCAN+rVV10's value. RPBE, without dispersion, has the same sign as r²SCAN+rVV10."}, {"quantity": "energy of the whole removal from the bulk crystal", "definition": "[one Zn atom's share of the bulk crystal] + 2 CH₄ → Zn(CH₃)₂ + 2 HF", "eV": {"r²SCAN+rVV10": 4.65, "HSE06-D3(BJ)": 4.2, "rev-vdW-DF2": 3.85, "RPBE": 2.97, "ωB97M-V": 4.42}, "agreement": "The 4 methods with dispersion agree on the sign, and span 0.80 eV, or 17% of r²SCAN+rVV10's value. RPBE, without dispersion, has the same sign as r²SCAN+rVV10."}, {"quantity": "energy to take up the last ligand from another reagent", "definition": "[the surface with 1 CH₃ on its Zn atom and 1 F fewer] + Al(CH₃)₃ → [the surface with 2 CH₃ on its Zn atom and 2 F fewer] + AlF(CH₃)₂", "eV": {"r²SCAN+rVV10": -0.3, "HSE06-D3(BJ)": -0.18, "rev-vdW-DF2": -0.22, "RPBE": 0.32, "ωB97M-V": -0.23}, "agreement": "The 4 methods with dispersion agree on the sign, and span 0.12 eV, or 40% of r²SCAN+rVV10's value. RPBE, without dispersion, has the opposite sign to r²SCAN+rVV10."}, {"quantity": "energy of the whole removal from this site by that reagent", "definition": "[the starting surface] + 2 Al(CH₃)₃ → [the surface without its Zn atom and 2 F] + Zn(CH₃)₂ + 2 AlF(CH₃)₂", "eV": {"r²SCAN+rVV10": 0.02, "HSE06-D3(BJ)": -0.3, "rev-vdW-DF2": -0.73, "RPBE": -1.7, "ωB97M-V": -0.13}, "agreement": "The 4 methods with dispersion lie on both sides of zero, and span 0.75 eV."}], "notes": ["In the search for the surface with 2 CH₃ on its Zn atom and 2 F fewer, the learned potential met a form 1.93 eV below its own lowest, in which a ligand broke up or bonded to another atom than a metal's, and which DFT didn't calculate. That form was passed over, so the state may be metastable.", "With 2 CH₃, the Zn atom has moved 3.5 Å from its site."], "states": {"about": "All of these are r²SCAN+rVV10's, unless a key names another method. An atom's number is its place in the cell, and a bonded neighbour is any atom within about 1.3 times the sum of the covalent radii. A slab's gap and edges are those of the whole thin slab at its k-points, surface states and underside included, so they aren't the material's own. Where a molecule has no bound empty level, its LUMO is a state of its box. The dipole is the whole cell's, and is positive where its positive end is on top. Numbers differ from state to state. Positions are those of the reacting atom, its ligands and their bonded neighbours, or of the atoms around a vacancy, with the vacuum along +z.", "each": [{"state": "the starting surface", "formula": "Zn₄₉F₉₈", "bonded_neighbours_Å": {"Zn145": "F146 1.90, F147 1.90, F131 2.05, F130 2.05, F100 2.15"}, "bonds_that_tie_it_to_the_surface_Å": {"Zn145": [1.9, 1.9, 2.05, 2.05, 2.15]}, "bader_charges_e": {"Zn145": 1.5}, "gap_eV": {"r²SCAN+rVV10": 3.8, "HSE06-D3(BJ)": 5.57}, "band_edges_from_the_vacuum_eV": {"r²SCAN+rVV10": {"highest_filled": -8.2, "lowest_empty": -4.39}, "HSE06-D3(BJ)": {"highest_filled": -9.48, "lowest_empty": -3.92}}, "dipole_e_Å": 0.12, "positions_Å": "F100 11.35 7.80 13.61; F130 13.14 6.45 15.10; F131 13.14 9.15 15.11; Zn145 11.72 7.80 15.73; F146 10.47 6.38 15.80; F147 10.47 9.23 15.80"}, {"state": "the surface with 1 CH₃ on its Zn atom and 1 F fewer", "formula": "Zn₄₉CH₃F₉₇", "other_starts_relaxed_by_dft_lie_higher_by_eV": [0.48, 0.57], "bonded_neighbours_Å": {"Zn145": "F146 1.87, F130 2.05, C147 1.91"}, "bonds_that_tie_it_to_the_surface_Å": {"Zn145": [1.87, 2.05]}, "ligands'_bonds_to_metal_atoms_Å": ["CH₃: C147–Zn145 1.91"], "rise_from_its_starting_place_Å": 1.0, "bader_charges_e": {"Zn145": 1.09, "C147": -0.32, "sum over the ligands": -0.29}, "gap_eV": {"r²SCAN+rVV10": 3.05, "HSE06-D3(BJ)": 4.07}, "dipole_e_Å": 0.17}, {"state": "the surface with 2 CH₃ on its Zn atom and 2 F fewer", "formula": "Zn₄₉C₂H₆F₉₆", "other_starts_relaxed_by_dft_lie_higher_by_eV": [0.21, 0.21, 0.24], "bonded_neighbours_Å": {"Zn145": "C146 1.94, C150 1.94, Zn43 2.72"}, "bonds_that_tie_it_to_the_surface_Å": {"Zn145": "none"}, "ligands'_bonds_to_metal_atoms_Å": ["CH₃: C146–Zn145 1.94", "CH₃: C150–Zn42 2.43, C150–Zn145 1.94"], "rise_from_its_starting_place_Å": 0.37, "bader_charges_e": {"Zn145": 0.91, "C146": -0.47, "C150": -0.48, "sum over the ligands": -0.69}, "gap_eV": {"r²SCAN+rVV10": 3.73, "HSE06-D3(BJ)": 4.76}, "band_edges_from_the_vacuum_eV": {"r²SCAN+rVV10": {"highest_filled": -7.63, "lowest_empty": -3.9}, "HSE06-D3(BJ)": {"highest_filled": -8.18, "lowest_empty": -3.43}}, "dipole_e_Å": 0.55, "positions_Å": "Zn42 9.99 3.06 13.94; Zn43 9.99 6.31 13.92; Zn145 10.09 4.68 16.10; C146 10.06 6.60 16.38; H147 9.08 7.07 16.30; H148 10.30 6.56 17.45; H149 10.85 7.23 15.97; C150 10.06 2.75 16.35; H151 9.08 2.29 16.29; H152 10.84 2.10 15.95; H153 10.32 2.81 17.42"}, {"state": "CH₄", "formula": "CH₄", "bonded_neighbours_Å": {"H1": "C2 1.09"}, "bader_charges_e": {"H1": -0.01, "C2": 0.02}}, {"state": "HF", "formula": "HF", "bonded_neighbours_Å": {"H1": "F2 0.92"}, "bader_charges_e": {"H1": 0.72, "F2": -0.72}}, {"state": "the surface without its Zn atom and 2 F", "formula": "Zn₄₈F₉₆", "bonded_neighbours_Å": {"F100": "Zn43 2.00, Zn44 2.00, Zn24 2.08", "F130": "Zn24 1.93, Zn22 1.93", "F131": "Zn24 1.93, Zn26 1.93", "Zn43": "F87 1.96, F100 2.00, F97 2.00, F120 2.00, F123 2.00", "Zn44": "F91 1.96, F103 2.00, F100 2.00, F123 2.00, F126 2.00"}, "gap_eV": {"r²SCAN+rVV10": 3.8, "HSE06-D3(BJ)": 5.56}, "dipole_e_Å": -0.01, "positions_Å": "Zn43 9.97 6.24 13.81; Zn44 9.97 9.36 13.81; F100 11.21 7.80 13.89; F130 13.21 6.24 15.13; F131 13.22 9.36 15.13"}, {"state": "Zn(CH₃)₂", "formula": "ZnC₂H₆", "bonded_neighbours_Å": {"Zn1": "C2 1.91, C6 1.91"}, "bader_charges_e": {"Zn1": 0.8, "C2": -0.37, "C6": -0.37}, "homo_lumo_gap_eV": {"r²SCAN+rVV10": 5.96, "HSE06-D3(BJ)": 6.22}, "positions_Å": "Zn1 8.98 8.11 7.89; C2 10.81 7.90 8.39; H3 11.04 8.45 9.31; H4 11.06 6.85 8.56; H5 11.48 8.27 7.61; C6 7.14 8.33 7.39; H7 6.75 7.42 6.91; H8 6.52 8.53 8.26; H9 7.02 9.15 6.69"}, {"state": "ZnF₂", "formula": "ZnF₂", "bonded_neighbours_Å": {"Zn1": "F3 1.71, F2 1.71"}, "bader_charges_e": {"Zn1": 1.36, "F3": -0.68}}, {"state": "Al(CH₃)₃", "formula": "AlC₃H₉", "bonded_neighbours_Å": {"Al1": "C2 1.95, C10 1.95, C6 1.95"}, "bader_charges_e": {"Al1": 2.35, "C10": -0.75}}, {"state": "AlF(CH₃)₂", "formula": "AlC₂H₆F", "bonded_neighbours_Å": {"Al1": "F2 1.66, C3 1.94, C7 1.94"}, "bader_charges_e": {"Al1": 2.41, "F2": -0.89, "C7": -0.77}}]}, "run_times": ["r²SCAN+rVV10 relaxation in our DFT code, with the learned potential PET-MAD choosing the steps, 10 runs (144 to 153 atoms): 62 to 541 s each on 16 vCPUs (AMD EPYC, Intel Xeon).", "r²SCAN+rVV10 single point in our DFT code, with a search for lower electronic states, 10 runs (144 to 153 atoms): 62 to 698 s each on 16 vCPUs (AMD EPYC, Intel Xeon).", "search for low forms with the learned potential PET-MAD and D3(BJ), 8 runs (144 to 153 atoms): 1,142 to 5,389 s each on 16 vCPUs (AMD EPYC, Intel Xeon).", "rev-vdW-DF2 single point in our DFT code, with a search for lower electronic states, 5 runs (144 to 153 atoms): 82 to 316 s each on 16 vCPUs (Intel Xeon).", "RPBE single point in our DFT code, with a search for lower electronic states, 5 runs (144 to 153 atoms): 43 to 118 s each on 16 vCPUs (AMD EPYC, Intel Xeon).", "HSE06-D3(BJ) single point in our DFT code, with a search for lower electronic states, 5 runs (144 to 153 atoms): 328 to 779 s each on 16 vCPUs (AMD EPYC, Intel Xeon).", "ωB97M-V single point in our DFT code, with a search for lower electronic states, 5 runs (144 to 153 atoms): 1,286 to 3,091 s each on 16 vCPUs (AMD EPYC, Intel Xeon).", "search for a molecule's low forms with the learned potential OrbMol-v2, 6 runs (2 to 13 atoms): 10 to 18 s each on 8 vCPUs (AMD EPYC, Intel Xeon).", "r²SCAN+rVV10 relaxation of a molecule in our DFT code, with the learned potential OrbMol-v2 choosing the steps, 6 runs (2 to 13 atoms): 12 to 28 s each on 16 vCPUs (AMD EPYC).", "r²SCAN+rVV10 single point of a molecule in our DFT code, with a search for lower electronic states, 6 runs (2 to 13 atoms): 30 to 50 s each on 8 vCPUs (AMD EPYC).", "rev-vdW-DF2 single point of a molecule in our DFT code, with a search for lower electronic states, 6 runs (2 to 13 atoms): 16 to 33 s each on 8 vCPUs (AMD EPYC).", "RPBE single point of a molecule in our DFT code, with a search for lower electronic states, 6 runs (2 to 13 atoms): 9 to 19 s each on 8 vCPUs (AMD EPYC).", "HSE06-D3(BJ) single point of a molecule in our DFT code, with a search for lower electronic states, 6 runs (2 to 13 atoms): 19 to 41 s each on 8 vCPUs (AMD EPYC).", "ωB97M-V single point of a molecule in our DFT code, with a search for lower electronic states, 3 runs (2 to 5 atoms): 60 to 72 s each on 8 vCPUs (AMD EPYC).", "a run of our DFT code that needed more memory, 3 runs (9 to 13 atoms): 31 to 50 s each on 8 vCPUs (AMD EPYC).", "ωB97M-V single point of a molecule in our DFT code, with a search for lower electronic states, 3 runs (9 to 13 atoms): 18 to 19 s each on one H200.", "r²SCAN+rVV10 single point of the bulk crystal in our DFT code, with a search for lower electronic states (6 atoms): 3 s on 16 vCPUs (AMD EPYC).", "rev-vdW-DF2 single point of the bulk crystal in our DFT code, with a search for lower electronic states (6 atoms): 4 s on 16 vCPUs (AMD EPYC).", "RPBE single point of the bulk crystal in our DFT code, with a search for lower electronic states (6 atoms): 3 s on 16 vCPUs (AMD EPYC).", "HSE06-D3(BJ) single point of the bulk crystal in our DFT code, with a search for lower electronic states (6 atoms): 47 s on 16 vCPUs (AMD EPYC).", "ωB97M-V single point of the bulk crystal in our DFT code, with a search for lower electronic states (6 atoms): 15 s on one H200."]}